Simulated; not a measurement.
{"series": "Loss of py from MBr3(py) as a neutral molecule, in the gas", "what_changes": "the central atom, M", "about": "These values are gathered from the members' own records, and the series may have further members that aren't given here. A pair of members is compared in the methods that have both. The methods disagree on it if two put it in opposite orders, each by more than any stated margin, and it's otherwise too close to tell if one is within that margin. Signs are counted likewise. A percentage is null where the mean size is within the margin. Agreement between methods doesn't show that they're right.", "quantities": [{"quantity": "the reaction's enthalpy at 298 K, in kJ/mol", "methods_and_checks": ["Single points, in Gaussian bases, on PBE0-D3(BJ) structures, with shared vibrational and spin–orbit terms. CCSD(T) is in a triple-zeta basis, with MP2's correction to quadruple zeta. A member may never have been made. The check that follows covers only the members that are marked as within it. On 25 measured binding enthalpies of neutral ligands (mostly CO on transition metals, and amines and ethers on group 13), ωB97M-V is off by a mean of 13 kJ/mol (12%), and misses the marks that were set beforehand."], "members": [{"member": "BBr3(py)", "note": "It's within the check.", "ωB97M-V": 122.2, "PBE0-D3(BJ)": 125.9, "r²SCAN-D4": 116.7, "ωB97M(2)": 126.3, "CCSD(T)": 125.6}, {"member": "AlBr3(py)", "note": "It's within the check.", "ωB97M-V": 165.6, "PBE0-D3(BJ)": 167.1, "r²SCAN-D4": 164.7, "ωB97M(2)": 167.8, "CCSD(T)": 168.1}, {"member": "GaBr3(py)", "note": "It's within the check.", "ωB97M-V": 134.8, "PBE0-D3(BJ)": 134.7, "r²SCAN-D4": 134.6, "ωB97M(2)": 140.2, "CCSD(T)": 140.9}, {"member": "InBr3(py)", "note": "It's within the check.", "ωB97M-V": 127.3, "PBE0-D3(BJ)": 124.6, "r²SCAN-D4": 125.5, "ωB97M(2)": 132.0, "CCSD(T)": 131.4}], "agreement": {"margin": 4.0, "all methods": {"on_each_member's_sign": {"agree": 4, "disagree": 0}, "on_each_pair's_order": {"agree": 5, "disagree": 0, "too_close_to_tell": 1}}, "PBE0-D3(BJ) against ωB97M-V": {"on_each_member's_sign": {"agree": 4, "disagree": 0}, "on_each_pair's_order": {"agree": 5, "disagree": 0, "too_close_to_tell": 1}, "mean_difference": 0.6, "mean_absolute_difference_as_percent_of_the_mean_size": 1.5, "mean_absolute_difference_in_changes_between_members_as_percent_of_their_mean_size": 15.1}, "r²SCAN-D4 against ωB97M-V": {"on_each_member's_sign": {"agree": 4, "disagree": 0}, "on_each_pair's_order": {"agree": 6, "disagree": 0}, "mean_difference": -2.1, "mean_absolute_difference_as_percent_of_the_mean_size": 1.5, "mean_absolute_difference_in_changes_between_members_as_percent_of_their_mean_size": 12.2}, "ωB97M(2) against ωB97M-V": {"on_each_member's_sign": {"agree": 4, "disagree": 0}, "on_each_pair's_order": {"agree": 6, "disagree": 0}, "mean_difference": 4.1, "mean_absolute_difference_as_percent_of_the_mean_size": 3.0, "mean_absolute_difference_in_changes_between_members_as_percent_of_their_mean_size": 7.4}, "CCSD(T) against ωB97M-V": {"on_each_member's_sign": {"agree": 4, "disagree": 0}, "on_each_pair's_order": {"agree": 6, "disagree": 0}, "mean_difference": 4.02, "mean_absolute_difference_as_percent_of_the_mean_size": 2.9, "mean_absolute_difference_in_changes_between_members_as_percent_of_their_mean_size": 8.4}}}, {"quantity": "the length of the bond that breaks, in Å", "methods_and_checks": ["Relaxed in PBE0-D3(BJ), in the DFT code. On 33 measured gas-phase bond lengths, PBE0-D3(BJ) is off by a mean of 0.009 Å (0.5%), and passes the marks that were set beforehand."], "members": [{"member": "BBr3(py)", "PBE0-D3(BJ)": 1.601}, {"member": "AlBr3(py)", "PBE0-D3(BJ)": 1.984}, {"member": "GaBr3(py)", "PBE0-D3(BJ)": 2.043}, {"member": "InBr3(py)", "PBE0-D3(BJ)": 2.266}]}]}